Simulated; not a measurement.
{"formula": "CaNbGe3", "space_group": "P6_3/mmc", "property": "optical response and colour of a metal", "method": {"name": "r²SCAN", "program": "dft", "known_error": "In our tests on 21 metals, its reflectance near 633 nm missed the measured one by 4 percentage points in the median, but by 19 to 28 in copper, TiN and AuAl₂, and in an earlier test by 38 in VN."}, "notes": ["The spectrum is that of independent particles, without local fields or spin–orbit coupling. The free electrons' damping isn't calculated, but taken as 0.1 eV. The transitions between bands are smeared by 0.1 eV, and their lifetimes, which would smooth peaks and dips, are left out.", "A reflectance is a flat surface's at normal incidence, and the colour is that of its mirror reflection in daylight. They and ε are means over polarisations. The film is free-standing and has that mean ε, and the sunlight is AM1.5G. The sphere is far smaller than the wavelength, and a value for a range is a mean over photon energy. The dip is the lowest clear local minimum from 390 to 750 nm, and its place is only rough.", "The lowest plasmon is taken as the first energy at which ε₁ rises through zero with an ε₂ under 2, or under 5 if that zero is sharp. The strongest peak of energy loss can lie far higher. Over 8 eV ε₁ often grazes zero, so the plasmon can be many eV wide, and another zero could have counted. Its energy hasn't been tested against measurement."], "values": {"unscreened_plasma_energy_of_free_electrons_eV": 3.2, "least_unscreened_plasma_energy_over_polarisations_eV": 2.85, "polarisation_of_plasmon_and_onset": "across c", "lowest_plasmon_eV": 15.78, "interband_onset_eV": null, "reflectance_percent": {"450 nm": 49, "550 nm": 48, "633 nm": 52, "650 nm": 52}, "permittivity_at_633_nm": {"ε1": 6.1, "ε2": 21}, "dip_in_reflectance": {"wavelength_nm": 400, "reflectance_percent": 48}, "interband_ε2": {"0.5 eV": 24, "0.75 eV": 32, "1 eV": 25, "1.25 eV": 19, "1.5 eV": 25, "2 eV": 20, "3 eV": 16, "5 eV": 9.0}, "colour_CIELAB": {"L*": 75, "a*": 2, "b*": 0, "C*": 2}, "sunlight_absorbed_by_an_opaque_piece_percent": 48, "daylight_through_a_10_nm_film_percent": 23, "width_of_hyperbolic_range_eV": 0.0, "absorption_of_a_small_sphere_in_water_um2_per_um3": {"400 to 700 nm": 12, "700 to 1350 nm": 4.5}, "mean_interband_ε2_from_800_to_2500_nm": 25}, "structure": {"cell": {"a": 6.302, "c": 5.936}, "sites": [["Ca", "2c", "1/3", "2/3", 0.25], ["Nb", "2a", 0, 0, 0], ["Ge", "6h", 0.7998, 0.5996, 0.25]], "relaxed_in": "r²SCAN", "starting_structure": "a calculated one from the Alexandria database"}, "ground_state": {"method": "r²SCAN", "program": "dft", "energy_above_hull_meV_per_atom": 80, "magnetic_order": "none"}, "notes_on_the_results": {"notes": ["The free electrons' plasma energy is 3.20 eV (3.4 across c and 2.9 along c). The plasmon is given for light polarised across c, where the crystal conducts best. That polarisation's ε₁ first rises through zero at 0.50 eV, but with an ε₂ of 39 that is too damped to count as a plasmon. The lowest zero that is sharp, or has little loss, is the plasmon at 15.78 eV.", "Up to 8 eV, the mean ε₂ of the transitions between bands has local peaks of 33 at 0.8 eV, 26 at 1.6 eV and 21 at 3.4 eV. For light polarised across c, the ε₂ of the transitions between bands is already over 1 at 0.3 eV, the lowest energy that is looked at, so no onset is given. A clear window, in which it stays under 1 just above the plasmon, is looked for only where the plasmon lies under 5 eV.", "At 633 nm, depending on the polarisation, it reflects 53% across c and 49% along c, a contrast of 4 points.", "The absorption of a small sphere of it in water has no strong, clear peak between 0.5 and 5 eV, but rises to 58 μm² per μm³ by 5 eV. The sphere's plasmon needs ε₁ near −3.5 and a small ε₂.", "From 2.72 eV to 3.57 eV, ε₁ is negative for one polarisation and positive for another. But to count as hyperbolic it has to be larger in size than ε₂ in both, and no such range is 0.05 eV wide. Within that stretch it comes nearest at 3.36 eV, where ε is 7.4 + 23i across c and −5.4 + 16i along c."]}, "run_times": {"this_property": ["r²SCAN single point with independent-particle optics (10 atoms, 392 k-points, 145 bands, k·p interpolation between the k-points): 2.3 min on 4 vCPUs (Intel Xeon)."]}}